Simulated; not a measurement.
{"material": "amorphous Lu₀.₈Ti₀.₂O₁.₆ on Si", "family": "amorphous insulators on silicon, germanium and other cubic channels", "design": {"channel": "Si", "host": "Lu", "guest": "Ti", "share": 0.2, "nitrogen": 0}, "what": "one cell of amorphous Lu₀.₈Ti₀.₂O₁.₆", "formula": "Lu32Ti8O64", "method": "Quenched from the melt with the learned potential PET-MAD, which also gave the vibrations, and relaxed with its cell in r²SCAN (our DFT code). The gap with vibrations is from one snapshot, so its difference from the gap at rest is noisy. A gap is at Γ. It passes over one filled level for every 20 anions, and up to as many empty ones that are spread over fewer than ten atoms. The optical permittivity is from r²SCAN in VASP.", "check_against_measurements": {"summary": "This method failed its check, against internal photoemission from one group on 12 channels and photoemission from seven groups on silicon. Between channels, a change in the insulator's conduction edge over the channel's valence edge was 0.68 eV off (root mean square), where 0.5 was allowed and predicting no change gives 0.70. A change of insulator was 0.69 eV off for electrons, against 0.64, and 0.87 for holes, against 0.92. Without silica, both were about twice as far off as predicting no change. Against internal photoemission, the conduction edges of insulators other than silica lay 0.5 eV too low on silicon, on average, and 0.5 eV too high on germanium. Barriers for holes were 0.7 eV too high on average, and Al₂O₃'s and HfO₂'s on silicon 0.9 to 2.3 eV too high. Nine of the alloy channels weren't compared, SiGe among them. The channel's gap, which the barrier for electrons subtracts, is unchecked, as are the density, the permittivity and the bonds.", "properties": {}}, "caveats": ["By our own rule, a cell is partly crystallised if its cations' strongest Bragg peak is over half a perfect crystal's. Glassy ones have 0.15 to 0.4 of it, and some lie between.", "The hybrid's gaps of these glasses can miss those of real films by about 2 eV either way. Silica's is 9.9 eV against a measured 8.9 (Afanas'ev and Stesmans, 2000)."], "quench_ps": 13.8, "partly_crystallised": false, "density_g_cm3": 8.163, "optical_permittivity_zz": 3.943, "gap_ev": {"r2scan": 3.441, "hse06": 4.74, "dielectric_dependent_pbe0": 5.544, "dielectric_dependent_pbe0_with_vibrations": 5.035}, "cations": {"Lu": {"anions_around": 6.406, "median_bond_angstrom": 2.24}, "Ti": {"anions_around": 5.25, "median_bond_angstrom": 1.927}}, "largest_force_left_ev_angstrom": 0.037, "structure_from_learned_potential": {"lattice_angstrom": [[11.268, 0.0, 0.0], [0.0, 11.268, 0.0], [0.0, 0.0, 11.268]], "sites_fractional": [["O", 0.5471, 0.0181, 0.1417], ["Lu", 0.6677, 0.0223, 0.7889], ["Lu", 0.6523, 0.9127, 0.4994], ["O", 0.31, 0.0443, 0.2295], ["Lu", 0.2727, 0.8058, 0.4794], ["O", 0.9856, 0.3698, 0.8993], ["O", 0.8817, 0.7353, 0.8018], ["Lu", 0.0177, 0.3799, 0.091], ["O", 0.7846, 0.0616, 0.161], ["O", 0.0527, 0.1807, 0.7891], ["Lu", 0.644, 0.1754, 0.0666], ["O", 0.0978, 0.4506, 0.2668], ["O", 0.7367, 0.5437, 0.8015], ["O", 0.3797, 0.896, 0.9016], ["Ti", 0.3941, 0.5471, 0.8156], ["Lu", 0.1058, 0.0482, 0.6646], ["O", 0.2594, 0.4562, 0.7337], ["O", 0.1532, 0.4591, 0.5096], ["Lu", 0.0226, 0.5831, 0.3784], ["O", 0.3435, 0.6613, 0.6509], ["O", 0.4989, 0.6857, 0.8557], ["Lu", 0.9309, 0.7253, 0.1342], ["O", 0.0151, 0.9357, 0.1092], ["Ti", 0.1748, 0.5696, 0.6296], ["O", 0.7923, 0.3269, 0.7369], ["O", 0.6445, 0.2753, 0.2483], ["O", 0.7827, 0.0443, 0.4516], ["O", 0.3094, 0.2158, 0.7564], ["O", 0.4096, 0.3354, 0.2598], ["O", 0.8689, 0.5818, 0.2578], ["Lu", 0.2844, 0.4501, 0.3376], ["Lu", 0.4826, 0.4177, 0.1096], ["Lu", 0.7034, 0.7398, 0.8662], ["O", 0.5981, 0.832, 0.3186], ["O", 0.8397, 0.825, 0.267], ["O", 0.2403, 0.1477, 0.9725], ["O", 0.8064, 0.805, 0.4997], ["Lu", 0.4673, 0.6848, 0.2651], ["O", 0.6082, 0.0829, 0.5968], ["Lu", 0.277, 0.2186, 0.1439], ["Ti", 0.4565, 0.5584, 0.5486], ["O", 0.2195, 0.2572, 0.3364], ["O", 0.6022, 0.6082, 0.5014], ["O", 0.9713, 0.0953, 0.2999], ["O", 0.8813, 0.2746, 0.4611], ["Lu", 0.7703, 0.197, 0.5878], ["Lu", 0.7264, 0.4866, 0.6049], ["O", 0.3788, 0.1793, 0.5146], ["Ti", 0.4444, 0.0442, 0.5853], ["Lu", 0.0334, 0.2771, 0.3555], ["Lu", 0.2367, 0.0854, 0.4113], ["O", 0.6067, 0.5535, 0.2496], ["Lu", 0.2661, 0.3059, 0.598], ["Lu", 0.938, 0.7426, 0.6262], ["O", 0.8651, 0.5793, 0.5075], ["Lu", 0.7908, 0.1757, 0.3175], ["O", 0.0078, 0.5753, 0.0297], ["O", 0.2066, 0.3918, 0.046], ["Lu", 0.9234, 0.5539, 0.858], ["Ti", 0.3938, 0.7637, 0.9842], ["O", 0.1369, 0.9209, 0.3836], ["O", 0.456, 0.4422, 0.9165], ["O", 0.6823, 0.9221, 0.9425], ["O", 0.4607, 0.88, 0.5425], ["Lu", 0.403, 0.1155, 0.8959], ["Lu", 0.4522, 0.8227, 0.7295], ["O", 0.836, 0.0981, 0.741], ["O", 0.8727, 0.1689, 0.9837], ["Lu", 0.1954, 0.5925, 0.0856], ["O", 0.2627, 0.7721, 0.0802], ["O", 0.1176, 0.6933, 0.5248], ["Lu", 0.6881, 0.8764, 0.1286], ["Lu", 0.9346, 0.9332, 0.4077], ["Ti", 0.4632, 0.9672, 0.2662], ["Lu", 0.6295, 0.3821, 0.846], ["Lu", 0.7441, 0.6808, 0.3676], ["Lu", 0.1817, 0.2959, 0.8756], ["O", 0.4614, 0.0157, 0.7418], ["O", 0.0738, 0.1993, 0.1308], ["O", 0.1218, 0.1795, 0.534], ["O", 0.3535, 0.8396, 0.3086], ["Lu", 0.1823, 0.885, 0.2021], ["O", 0.6032, 0.1843, 0.8747], ["O", 0.4018, 0.4112, 0.4947], ["Lu", 0.5157, 0.2696, 0.4025], ["O", 0.4539, 0.2323, 0.0529], ["O", 0.7679, 0.7171, 0.0441], ["O", 0.0973, 0.7037, 0.2418], ["O", 0.6394, 0.846, 0.7052], ["Lu", 0.7457, 0.4408, 0.1974], ["O", 0.888, 0.3177, 0.2181], ["O", 0.6512, 0.3341, 0.5184], ["O", 0.2929, 0.6239, 0.918], ["O", 0.5092, 0.7732, 0.0977], ["Ti", 0.9026, 0.2224, 0.835], ["O", 0.9981, 0.9191, 0.5945], ["O", 0.5183, 0.4927, 0.6939], ["Ti", 0.954, 0.0843, 0.1239], ["O", 0.0446, 0.5804, 0.7153], ["O", 0.3599, 0.6253, 0.4228], ["O", 0.2685, 0.9794, 0.5833], ["O", 0.3546, 0.5517, 0.1821], ["O", 0.6696, 0.3828, 0.0329], ["O", 0.5097, 0.0588, 0.3876]]}, "structure_after_r2scan": {"lattice_angstrom": [[11.305, -0.341, -0.45], [-0.341, 11.158, -0.079], [-0.45, -0.079, 11.327]], "sites_fractional": [["O", 0.5397, 0.0163, 0.1429], ["Lu", 0.6632, 0.0301, 0.796], ["Lu", 0.6566, 0.9097, 0.5112], ["O", 0.3089, 0.0448, 0.2326], ["Lu", 0.2696, 0.805, 0.4688], ["O", 0.0087, 0.3736, 0.8919], ["O", 0.8863, 0.7281, 0.7996], ["Lu", 0.0138, 0.3558, 0.0851], ["O", 0.781, 0.0624, 0.1526], ["O", 0.0505, 0.1867, 0.7769], ["Lu", 0.6299, 0.1796, 0.0748], ["O", 0.1003, 0.4521, 0.2583], ["O", 0.73, 0.5442, 0.8093], ["O", 0.3729, 0.8957, 0.8918], ["Ti", 0.3966, 0.5496, 0.8141], ["Lu", 0.1349, 0.0584, 0.6746], ["O", 0.258, 0.4486, 0.7284], ["O", 0.145, 0.451, 0.5032], ["Lu", 0.0337, 0.5841, 0.3677], ["O", 0.3389, 0.6581, 0.6516], ["O", 0.497, 0.6909, 0.8588], ["Lu", 0.9236, 0.7252, 0.1352], ["O", 0.0041, 0.9278, 0.1108], ["Ti", 0.1713, 0.5645, 0.6277], ["O", 0.8043, 0.3394, 0.7475], ["O", 0.6467, 0.2706, 0.2584], ["O", 0.7884, 0.0454, 0.4611], ["O", 0.2952, 0.2008, 0.7456], ["O", 0.4112, 0.3385, 0.2512], ["O", 0.8697, 0.5859, 0.2649], ["Lu", 0.2876, 0.4488, 0.3266], ["Lu", 0.477, 0.4299, 0.106], ["Lu", 0.7104, 0.7408, 0.8612], ["O", 0.6018, 0.8378, 0.3246], ["O", 0.8431, 0.8238, 0.2735], ["O", 0.2344, 0.1446, 0.9611], ["O", 0.8114, 0.8101, 0.5093], ["Lu", 0.4713, 0.686, 0.2766], ["O", 0.6161, 0.0825, 0.6023], ["Lu", 0.2769, 0.2132, 0.1386], ["Ti", 0.4526, 0.5652, 0.5484], ["O", 0.2222, 0.2617, 0.342], ["O", 0.5961, 0.6157, 0.5], ["O", 0.9723, 0.0956, 0.3074], ["O", 0.8836, 0.2786, 0.4616], ["Lu", 0.7763, 0.2051, 0.5904], ["Lu", 0.7173, 0.4979, 0.6106], ["O", 0.3858, 0.1796, 0.5127], ["Ti", 0.4502, 0.0431, 0.5783], ["Lu", 0.0378, 0.2861, 0.3693], ["Lu", 0.2278, 0.0846, 0.4062], ["O", 0.6083, 0.5531, 0.2489], ["Lu", 0.2741, 0.3067, 0.5889], ["Lu", 0.9486, 0.7412, 0.6307], ["O", 0.8553, 0.5828, 0.5152], ["Lu", 0.7926, 0.1662, 0.3195], ["O", 0.9915, 0.5678, 0.0307], ["O", 0.2079, 0.3844, 0.0508], ["Lu", 0.9237, 0.5421, 0.8489], ["Ti", 0.3825, 0.7636, 0.9814], ["O", 0.1324, 0.9125, 0.3722], ["O", 0.455, 0.436, 0.9095], ["O", 0.6725, 0.9201, 0.9433], ["O", 0.4595, 0.8757, 0.5387], ["Lu", 0.3944, 0.1088, 0.892], ["Lu", 0.4513, 0.8252, 0.7291], ["O", 0.8278, 0.1036, 0.7484], ["O", 0.8956, 0.1862, 0.9911], ["Lu", 0.1864, 0.5896, 0.0825], ["O", 0.2462, 0.7761, 0.0589], ["O", 0.1174, 0.6896, 0.5232], ["Lu", 0.6806, 0.8759, 0.1277], ["Lu", 0.9386, 0.9362, 0.4192], ["Ti", 0.4623, 0.9681, 0.268], ["Lu", 0.6261, 0.3825, 0.853], ["Lu", 0.7498, 0.6808, 0.3721], ["Lu", 0.1889, 0.3053, 0.8685], ["O", 0.4633, 0.0203, 0.7379], ["O", 0.0809, 0.1858, 0.141], ["O", 0.1264, 0.1767, 0.5313], ["O", 0.3521, 0.8355, 0.3004], ["Lu", 0.1809, 0.8814, 0.1925], ["O", 0.5987, 0.1868, 0.8816], ["O", 0.4057, 0.4143, 0.4877], ["Lu", 0.5159, 0.271, 0.3991], ["O", 0.4488, 0.2317, 0.0505], ["O", 0.7573, 0.7226, 0.0455], ["O", 0.105, 0.6997, 0.2346], ["O", 0.6383, 0.8467, 0.7068], ["Lu", 0.7479, 0.4353, 0.2094], ["O", 0.8899, 0.3137, 0.2198], ["O", 0.6527, 0.3369, 0.5265], ["O", 0.2958, 0.6109, 0.9205], ["O", 0.4966, 0.7706, 0.1037], ["Ti", 0.912, 0.2273, 0.8363], ["O", 0.0209, 0.9187, 0.6022], ["O", 0.5122, 0.4982, 0.6942], ["Ti", 0.9518, 0.0776, 0.1315], ["O", 0.0517, 0.5808, 0.7168], ["O", 0.353, 0.6276, 0.4203], ["O", 0.2753, 0.9784, 0.5708], ["O", 0.3527, 0.5563, 0.1791], ["O", 0.6649, 0.3866, 0.0412], ["O", 0.5169, 0.0645, 0.3891]]}, "run_times": ["r²SCAN and HSE06 on the channel's crystal in our DFT code (8 atoms): 26 s on 16 vCPUs (Intel Xeon).", "melt, quench and vibrations of the glass with PET-MAD, 6 runs (104 atoms): 2,195 to 2,573 s each on 4 vCPUs (AMD EPYC).", "r²SCAN relaxation of the glass in our DFT code, 6 runs (104 atoms): 209 to 984 s each on 16 vCPUs (AMD EPYC, Intel Xeon).", "levels of the glass in our DFT code, once with HSE06 and twice with dielectric-dependent PBE0, 6 runs (104 atoms): 580 to 1,068 s each on 16 vCPUs (AMD EPYC, Intel Xeon).", "melt and quench of the insulator on the channel with PET-MAD, 10 runs (221 atoms): 484 to 1,333 s each on 16 vCPUs (AMD EPYC, Intel Xeon).", "r²SCAN relaxation of the stack in our DFT code, 10 runs (221 atoms): 164 to 284 s each on 16 vCPUs (AMD EPYC)."]}